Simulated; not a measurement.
{"formula": "Cr5GeB2", "space_group": "I4/mcm", "property": "orbital make-up of the electronic states", "method": {"name": "r²SCAN, with Löwdin's projections of the states", "program": "our DFT code", "known_error": "In our tests on 61 crystals, our DFT code and VASP agreed within 0.05 eV on a centre and 1 point on a share nine times in ten, but another choice of orbitals often changes a share by 10 to 60% of itself, and typically moves a centre by 0.1 eV, or by 0.3 for an early metal's d and 0.7 for a metal's p."}, "notes": ["Our DFT code projects the states on free atoms' orbitals, made orthogonal by Löwdin's method, and our own script averages over energy, so counts and shares are approximate.", "A shell's centre is the mean energy of the middle 80% of its filled states, over all its element's atoms, and its marks are the means around their 10% and 90% points. Its count includes its share of the bonds, so a formally empty shell has one too.", "Energies are from the Fermi level, and states are counted down to −17 eV. A shell may have gaps between its marks, so its centre is a mean and needn't be a level. Weight in a distant band can pull a mark far out, and the centre too.", "Densities of states are of both spins, and are converged to about 5%, except beside narrow peaks and in dips. Those at the Fermi level are averaged over about 0.1 eV, so beside a steep edge they take in its tail.", "The rest of the states lies in shells that aren't named, such as most elements' outer s, or in no orbital, as between the atoms. Most metals' empty p shells aren't projected on, so their neighbours' counts and shares take in part of that weight.", "The remaining notes are on the crystal's structure and ground state.", "r²SCAN puts the magnetic metals Cr, Fe and Co too low in energy beside many of their compounds, so one that has been made can seem unstable, most of all where that element is among its competing phases.", "r²SCAN can give a metal moments that are too large, or that the real one lacks, and can choose the wrong order."], "values": {"filled_shells": {"Cr 3d": {"electrons_per_atom": 5.1, "centre_eV": -2.62, "lower_mark_eV": -5.6, "upper_mark_eV": -0.7}, "Ge 4s": {"electrons_per_atom": 1.3, "centre_eV": -10.18, "lower_mark_eV": -11.3, "upper_mark_eV": -6.2}, "Ge 4p": {"electrons_per_atom": 3.1, "centre_eV": -4.2, "lower_mark_eV": -6.4, "upper_mark_eV": -2.2}, "B 2p": {"electrons_per_atom": 2.6, "centre_eV": -4.41, "lower_mark_eV": -7.8, "upper_mark_eV": -2.2}}, "states_at_the_fermi_level_per_eV_per_atom": 0.28, "mean_states_per_eV_per_atom_in_ranges_from_the_fermi_level": {"−1.5 to 0 eV": 0.52, "−0.3 to 0 eV": 0.36, "0 to 0.3 eV": 0.61, "0 to 1.5 eV": 0.96}, "shares_at_the_fermi_level_percent": {"Cr 3d": 90, "Ge 4p": 4, "B 2p": 3, "Ge 4s": 1, "the rest": 3}, "states_at_the_fermi_level_per_eV_per_atom_of_its_element": {"Cr 3d": 0.4, "Ge 4s": 0.016, "Ge 4p": 0.082, "B 2p": 0.034}}, "structure": {"cell": {"a": 5.741, "c": 10.626}, "sites": [["Cr", "4c", 0, 0, 0], ["Cr", "16l", 0.1686, 0.6686, 0.1324], ["Ge", "4a", 0, 0, 0.25], ["B", "8h", 0.3821, 0.8821, 0]], "relaxed_in": "r²SCAN", "starting_structure": "a calculated one, made by putting other elements into a structure from the Materials Project or the Crystallography Open Database and relaxing it with the learned potential PET-OMat"}, "ground_state": {"method": "r²SCAN", "program": "our DFT code", "energy_above_hull_meV_per_atom": 39, "magnetic_order": "antiferromagnetic"}, "notes_on_the_results": {"notes": ["Within 1.5 eV of the Fermi level the density of states, per eV and atom and averaged over about 0.1 eV, is highest (1.33) at +0.65 eV. Within 1.5 eV of the Fermi level it is lowest (0.26) at −0.05 eV."]}, "run_times": {"this_property": ["Our DFT code, r²SCAN single point with density of states (32 atoms, 144 k-points, 1,008-point k-mesh for the density of states, spin-polarised): 2.8 min on 16 vCPUs (AMD EPYC)."]}}